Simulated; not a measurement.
{"series": "Core levels after adsorption of AcOH on NHx-ended silicon nitride", "what_changes": "its form and face", "about": "These values are gathered from the members' own records, and the series may have further members that aren't given here. A pair of members is compared in the methods that have both. The methods disagree on it if two put it in opposite orders, each by more than any stated margin, and it's otherwise too close to tell if one is within that margin. Signs are counted likewise. A percentage is null where the mean size is within the margin. Agreement between methods doesn't show that they're right.", "quantities": [{"quantity": "O 1s binding energy from the clean face's vacuum level, in eV", "methods_and_checks": ["Plane-wave PAW DFT in VASP 6.6.1, as the difference of total energies with and without a core hole, corrected on a surface for the hole's periodic images. Each functional takes the same structure, which r²SCAN+rVV10 in our DFT code relaxed, mostly from a learned potential's proposal. Each element's binding energies are tied to one measured line, so the functionals' agreement on their size shows little, and it's their changes between members that test them. The runs have a frozen core, and on our test molecules r²SCAN's 2p shifts of Al, Si, P and S were on average 6 to 7% larger than all-electron PySCF's, by up to 0.6 eV, and some metals' were off by as large a share or more. A small shift whose initial- and final-state parts nearly cancel can be off by a larger one. A member with unlike atoms of an element gives the sort that its note names. Unless the quantity names an element, that atom can be of another element from one member to the next, as the one that binds comes first. Outside metals each face has its own zero, its vacuum level, so a change of binding energy between faces includes that of their potentials, and spectra wouldn't show it as it stands. Members can differ in their site and coverage, and their own records have the known errors."], "members": [{"member": "β-Si₃N₄(0001) with 6.0 NH₂ and 6.0 NH per nm²", "note": "1s of O in AcOH (which has no bond to the surface), bonded to H and C; its sort is unchecked against measurements", "r²SCAN": 536.78, "HSE06": 536.75, "PBEsol": 536.76}, {"member": "amorphous Si₃N₄ with 4.3 NH₂ and 4.3 NH per nm²", "note": "1s of O in AcOH (which has no bond to the surface), bonded to H and C; its sort is unchecked against measurements", "r²SCAN": 536.91, "HSE06": 536.88, "PBEsol": 536.89}], "agreement": {"margin": 0.1, "all methods": {"on_each_member's_sign": {"agree": 2, "disagree": 0}, "on_each_pair's_order": {"agree": 1, "disagree": 0}}, "HSE06 against r²SCAN": {"on_each_member's_sign": {"agree": 2, "disagree": 0}, "on_each_pair's_order": {"agree": 1, "disagree": 0}, "mean_difference": -0.03, "mean_absolute_difference_as_percent_of_the_mean_size": 0.0, "mean_absolute_difference_in_changes_between_members_as_percent_of_their_mean_size": 0.0}, "PBEsol against r²SCAN": {"on_each_member's_sign": {"agree": 2, "disagree": 0}, "on_each_pair's_order": {"agree": 1, "disagree": 0}, "mean_difference": -0.02, "mean_absolute_difference_as_percent_of_the_mean_size": 0.0, "mean_absolute_difference_in_changes_between_members_as_percent_of_their_mean_size": 0.0}}}, {"quantity": "shift from free AcOH's O bonded to H and C, in eV", "methods_and_checks": ["Plane-wave PAW DFT in VASP 6.6.1, as the difference of total energies with and without a core hole, corrected on a surface for the hole's periodic images. Each functional takes the same structure, which r²SCAN+rVV10 in our DFT code relaxed, mostly from a learned potential's proposal. Each element's binding energies are tied to one measured line, so the functionals' agreement on their size shows little, and it's their changes between members that test them. The runs have a frozen core, and on our test molecules r²SCAN's 2p shifts of Al, Si, P and S were on average 6 to 7% larger than all-electron PySCF's, by up to 0.6 eV, and some metals' were off by as large a share or more. A small shift whose initial- and final-state parts nearly cancel can be off by a larger one. A member with unlike atoms of an element gives the sort that its note names. Unless the quantity names an element, that atom can be of another element from one member to the next, as the one that binds comes first. Outside metals each face has its own zero, its vacuum level, so a change of binding energy between faces includes that of their potentials, and spectra wouldn't show it as it stands. Members can differ in their site and coverage, and their own records have the known errors."], "members": [{"member": "β-Si₃N₄(0001) with 6.0 NH₂ and 6.0 NH per nm²", "note": "1s of O in AcOH (which has no bond to the surface), bonded to H and C; counted from free AcOH's O bonded to H and C; its sort is unchecked against measurements", "r²SCAN": -3.36, "HSE06": -3.4, "PBEsol": -3.38}, {"member": "amorphous Si₃N₄ with 4.3 NH₂ and 4.3 NH per nm²", "note": "1s of O in AcOH (which has no bond to the surface), bonded to H and C; counted from free AcOH's O bonded to H and C; its sort is unchecked against measurements", "r²SCAN": -3.23, "HSE06": -3.27, "PBEsol": -3.25}], "agreement": {"margin": 0.1, "all methods": {"on_each_member's_sign": {"agree": 2, "disagree": 0}, "on_each_pair's_order": {"agree": 1, "disagree": 0}}, "HSE06 against r²SCAN": {"on_each_member's_sign": {"agree": 2, "disagree": 0}, "on_each_pair's_order": {"agree": 1, "disagree": 0}, "mean_difference": -0.04, "mean_absolute_difference_as_percent_of_the_mean_size": 1.2, "mean_absolute_difference_in_changes_between_members_as_percent_of_their_mean_size": 0.0}, "PBEsol against r²SCAN": {"on_each_member's_sign": {"agree": 2, "disagree": 0}, "on_each_pair's_order": {"agree": 1, "disagree": 0}, "mean_difference": -0.02, "mean_absolute_difference_as_percent_of_the_mean_size": 0.6, "mean_absolute_difference_in_changes_between_members_as_percent_of_their_mean_size": 0.0}}}, {"quantity": "C 1s binding energy from the clean face's vacuum level, in eV", "methods_and_checks": ["Plane-wave PAW DFT in VASP 6.6.1, as the difference of total energies with and without a core hole, corrected on a surface for the hole's periodic images. Each functional takes the same structure, which r²SCAN+rVV10 in our DFT code relaxed, mostly from a learned potential's proposal. Each element's binding energies are tied to one measured line, so the functionals' agreement on their size shows little, and it's their changes between members that test them. The runs have a frozen core, and on our test molecules r²SCAN's 2p shifts of Al, Si, P and S were on average 6 to 7% larger than all-electron PySCF's, by up to 0.6 eV, and some metals' were off by as large a share or more. A small shift whose initial- and final-state parts nearly cancel can be off by a larger one. A member with unlike atoms of an element gives the sort that its note names. Unless the quantity names an element, that atom can be of another element from one member to the next, as the one that binds comes first. Outside metals each face has its own zero, its vacuum level, so a change of binding energy between faces includes that of their potentials, and spectra wouldn't show it as it stands. Members can differ in their site and coverage, and their own records have the known errors."], "members": [{"member": "β-Si₃N₄(0001) with 6.0 NH₂ and 6.0 NH per nm²", "note": "1s of C in AcOH (which has no bond to the surface), bonded to 2 O and C; its own record has a doubt; its sort is unchecked against measurements. Its energy was slow to settle, probably as electrons drifted into a level that the hole pulls down, so every functional's value may include some or all of that transfer. Its values, but for PBEsol's, are from a second start, which stops sooner, with less transfer of electrons, and where a transfer is real the first may be the better.", "HSE06": 293.12, "PBEsol": 292.76}, {"member": "amorphous Si₃N₄ with 4.3 NH₂ and 4.3 NH per nm²", "note": "1s of C in AcOH (which has no bond to the surface), bonded to 2 O and C; its own record has a doubt; its sort is unchecked against measurements. Its energy was slow to settle, probably as electrons drifted into a level that the hole pulls down, so every functional's value may include some or all of that transfer. Its values, but for PBEsol's, are from a second start, which stops sooner, with less transfer of electrons, and where a transfer is real the first may be the better.", "HSE06": 293.19, "PBEsol": 292.79}]}, {"quantity": "shift from free AcOH's C bonded to 2 O and C, in eV", "methods_and_checks": ["Plane-wave PAW DFT in VASP 6.6.1, as the difference of total energies with and without a core hole, corrected on a surface for the hole's periodic images. Each functional takes the same structure, which r²SCAN+rVV10 in our DFT code relaxed, mostly from a learned potential's proposal. Each element's binding energies are tied to one measured line, so the functionals' agreement on their size shows little, and it's their changes between members that test them. The runs have a frozen core, and on our test molecules r²SCAN's 2p shifts of Al, Si, P and S were on average 6 to 7% larger than all-electron PySCF's, by up to 0.6 eV, and some metals' were off by as large a share or more. A small shift whose initial- and final-state parts nearly cancel can be off by a larger one. A member with unlike atoms of an element gives the sort that its note names. Unless the quantity names an element, that atom can be of another element from one member to the next, as the one that binds comes first. Outside metals each face has its own zero, its vacuum level, so a change of binding energy between faces includes that of their potentials, and spectra wouldn't show it as it stands. Members can differ in their site and coverage, and their own records have the known errors."], "members": [{"member": "β-Si₃N₄(0001) with 6.0 NH₂ and 6.0 NH per nm²", "note": "1s of C in AcOH (which has no bond to the surface), bonded to 2 O and C; counted from free AcOH's C bonded to 2 O and C; its own record has a doubt; its sort is unchecked against measurements. Its energy was slow to settle, probably as electrons drifted into a level that the hole pulls down, so every functional's value may include some or all of that transfer. Its values, but for PBEsol's, are from a second start, which stops sooner, with less transfer of electrons, and where a transfer is real the first may be the better.", "HSE06": -2.35, "PBEsol": -2.4}, {"member": "amorphous Si₃N₄ with 4.3 NH₂ and 4.3 NH per nm²", "note": "1s of C in AcOH (which has no bond to the surface), bonded to 2 O and C; counted from free AcOH's C bonded to 2 O and C; its own record has a doubt; its sort is unchecked against measurements. Its energy was slow to settle, probably as electrons drifted into a level that the hole pulls down, so every functional's value may include some or all of that transfer. Its values, but for PBEsol's, are from a second start, which stops sooner, with less transfer of electrons, and where a transfer is real the first may be the better.", "HSE06": -2.28, "PBEsol": -2.38}]}, {"quantity": "shift from free AcOH's O bonded to C, in eV", "methods_and_checks": ["Plane-wave PAW DFT in VASP 6.6.1, as the difference of total energies with and without a core hole, corrected on a surface for the hole's periodic images. Each functional takes the same structure, which r²SCAN+rVV10 in our DFT code relaxed, mostly from a learned potential's proposal. Each element's binding energies are tied to one measured line, so the functionals' agreement on their size shows little, and it's their changes between members that test them. The runs have a frozen core, and on our test molecules r²SCAN's 2p shifts of Al, Si, P and S were on average 6 to 7% larger than all-electron PySCF's, by up to 0.6 eV, and some metals' were off by as large a share or more. A small shift whose initial- and final-state parts nearly cancel can be off by a larger one. A member with unlike atoms of an element gives the sort that its note names. Unless the quantity names an element, that atom can be of another element from one member to the next, as the one that binds comes first. Outside metals each face has its own zero, its vacuum level, so a change of binding energy between faces includes that of their potentials, and spectra wouldn't show it as it stands. Members can differ in their site and coverage, and their own records have the known errors."], "members": [{"member": "β-Si₃N₄(0001) with 6.0 NH₂ and 6.0 NH per nm²", "note": "1s of O in AcOH (which has no bond to the surface), bonded to C; counted from free AcOH's O bonded to C; its sort is unchecked against measurements", "r²SCAN": -2.35, "HSE06": -2.38, "PBEsol": -2.38}, {"member": "amorphous Si₃N₄ with 4.3 NH₂ and 4.3 NH per nm²", "note": "1s of O in AcOH (which has no bond to the surface), bonded to C; counted from free AcOH's O bonded to C; its sort is unchecked against measurements", "r²SCAN": -2.27}]}, {"quantity": "shift from free AcOH's C bonded to 3 H and C, in eV", "methods_and_checks": ["Plane-wave PAW DFT in VASP 6.6.1, as the difference of total energies with and without a core hole, corrected on a surface for the hole's periodic images. Each functional takes the same structure, which r²SCAN+rVV10 in our DFT code relaxed, mostly from a learned potential's proposal. Each element's binding energies are tied to one measured line, so the functionals' agreement on their size shows little, and it's their changes between members that test them. The runs have a frozen core, and on our test molecules r²SCAN's 2p shifts of Al, Si, P and S were on average 6 to 7% larger than all-electron PySCF's, by up to 0.6 eV, and some metals' were off by as large a share or more. A small shift whose initial- and final-state parts nearly cancel can be off by a larger one. A member with unlike atoms of an element gives the sort that its note names. Unless the quantity names an element, that atom can be of another element from one member to the next, as the one that binds comes first. Outside metals each face has its own zero, its vacuum level, so a change of binding energy between faces includes that of their potentials, and spectra wouldn't show it as it stands. Members can differ in their site and coverage, and their own records have the known errors."], "members": [{"member": "β-Si₃N₄(0001) with 6.0 NH₂ and 6.0 NH per nm²", "note": "1s of C in AcOH (which has no bond to the surface), bonded to 3 H and C; counted from free AcOH's C bonded to 3 H and C; its sort is unchecked against measurements", "r²SCAN": -1.9, "HSE06": -1.89, "PBEsol": -1.93}, {"member": "amorphous Si₃N₄ with 4.3 NH₂ and 4.3 NH per nm²", "note": "1s of C in AcOH (which has no bond to the surface), bonded to 3 H and C; counted from free AcOH's C bonded to 3 H and C; its sort is unchecked against measurements", "r²SCAN": -2.13, "HSE06": -2.12, "PBEsol": -2.19}], "agreement": {"margin": 0.1, "all methods": {"on_each_member's_sign": {"agree": 2, "disagree": 0}, "on_each_pair's_order": {"agree": 1, "disagree": 0}}, "HSE06 against r²SCAN": {"on_each_member's_sign": {"agree": 2, "disagree": 0}, "on_each_pair's_order": {"agree": 1, "disagree": 0}, "mean_difference": 0.01, "mean_absolute_difference_as_percent_of_the_mean_size": 0.5, "mean_absolute_difference_in_changes_between_members_as_percent_of_their_mean_size": 0.0}, "PBEsol against r²SCAN": {"on_each_member's_sign": {"agree": 2, "disagree": 0}, "on_each_pair's_order": {"agree": 1, "disagree": 0}, "mean_difference": -0.045, "mean_absolute_difference_as_percent_of_the_mean_size": 2.2, "mean_absolute_difference_in_changes_between_members_as_percent_of_their_mean_size": 13.0}}}]}